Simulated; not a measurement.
{"title": "The residual resistivity of RuSi (CsCl type) with C on sites of Ru, 6.1 for each 100 of all its sites, which is 12% of its Ru sites", "composition, at.%": {"Si": 50.0, "Ru": 43.9, "C": 6.1}, "the perfect crystal": "RuSi (CsCl type), Pm-3m (221)", "series": ["The residual resistivity of RuSi (CsCl type) with C on sites of Ru", "The residual resistivity of RuSi (CsCl type) with defects, about 6 for each 100 of all the crystal's sites", "The residual resistivity of silicides with C on sites of the other element, about 6 for each 100 of all the crystal's sites"], "method": "The Kubo–Greenwood formula, summed by our own script on the levels and velocities of plane-wave PAW DFT in VASP 6.6.1, in r²SCAN, PBEsol and LDA, all on structures that PBEsol relaxed at 520 eV on 2×2×2 k-points. Each method has one self-consistent run on each cell, on 8 other inequivalent k-points, at 400 eV, with a Gaussian smearing of 0.1 eV and the PBE PAW datasets C, Si and Ru. The runs have no spin, and no moments were tried. A periodic cell conducts perfectly by itself, so each one's conductivity, as a mean over directions, was summed with an added scattering rate η of 0.1 to 0.5 eV (a Lorentzian's half width), and fitted to 1/(ρ + aη) + cη. The result is the cells' mean ρ, and the extrapolation is our own. The atoms are at rest, so it leaves out phonons, as well as grain boundaries, surfaces, spin–orbit coupling and localisation beyond the cell.", "structures found by": "Three supercells of different shapes each had 106 Si and 106 Ru sites. In each, 13 random Ru atoms were replaced by C. Each cell was shaken and relaxed on the learned potential PET-MAD, and PBEsol then relaxed its atoms and its cell. The disorder is frozen in, and wasn't annealed. We didn't calculate whether the crystal would hold so much, or would hold it in this form, so a real film may instead have other defects, clusters or a second phase.", "our tests": "We compared about 680 of our results with about 3 defects for each 100 sites, in PBEsol, with the dilute limit by another method and program, which they needn't match exactly. In hosts with ample carriers, about 530 defects with no spin gave a median of 0.99 times that limit, with four fifths between 0.78 and 1.22 times, and all between 0.3 and 2.5. Another 70 weak scatterers, whose limit is under 5 µΩ·cm, gave 0.8 to 2.3 times, and 34 that were run with spin 0.2 to 1.9. In semimetals and other hosts with few carriers, 46 gave 0.1 to 3.3 times. That leaves out the cases that we call unresolved and ten whose guests lay in another place, and no larger amount was compared. The functionals share these errors, so their spread is no bound on them.", "lab check": "This method narrowly passed its lab check on crystals. r²SCAN (or PBEsol, for three with moments) was off by a factor of 1.32 on average, where our limit for passing is 1.35, against the measured residual resistivities of 21 crystals with 2 to 26% of vacancies or solutes. It gave 0.6 to 1.3 times the measured value, but 3.5 times for one nitride whose perfect crystal is unstable. It put in the right order all ten pairs that differ only in amount, and whose measured values differ by over 20%. None had interstitials or exchanged atoms, and none was of NiAl, TiN, Ru, Mo, Rh or Ir.", "doubts": ["Some of these results are doubtful; see the notes after them."], "results": {"r²SCAN": {"the residual resistivity, in µΩ·cm": 153, "the same from each cell alone, µΩ·cm": [160, 176, 125], "the same from η of 0.2 to 0.6 eV, µΩ·cm": 160, "the same for the perfect crystal, which should give zero, µΩ·cm": 2.0, "states at the Fermi level, per eV and atom": 0.2, "the perfect crystal's states there": 0.12}, "PBEsol": {"the residual resistivity, in µΩ·cm": 147, "the same from each cell alone, µΩ·cm": [151, 165, 125], "the same from η of 0.2 to 0.6 eV, µΩ·cm": 153, "the same for the perfect crystal, which should give zero, µΩ·cm": 1.7, "states at the Fermi level, per eV and atom": 0.23, "the perfect crystal's states there": 0.14}, "LDA": {"the residual resistivity, in µΩ·cm": 144, "the same from each cell alone, µΩ·cm": [147, 161, 125], "the same from η of 0.2 to 0.6 eV, µΩ·cm": 150, "the same for the perfect crystal, which should give zero, µΩ·cm": 1.7, "states at the Fermi level, per eV and atom": 0.23, "the perfect crystal's states there": 0.14}}, "the methods' range, as % of their mean": 6, "the resistivity over the number of defects for each 100 of all the sites, µΩ·cm": {"r²SCAN": 25, "PBEsol": 24, "LDA": 23}, "each element's rough share of the states at the Fermi level within the atoms' spheres, in r²SCAN, %": {"Si": 15, "Ru": 82, "C": 4}, "the relaxed cells, in PBEsol": {"density, g/cm³": 7.86, "the perfect crystal's density, g/cm³": 8.67, "swelling over the perfect crystal with as many sites, % by volume (unsure by 0.5 points or more)": 0.9, "the largest principal strain of any cell against the perfect crystal, at equal volumes, % (unsure by up to 2 points)": 0.9, "rms move of the atoms from their sites, Å": 0.46, "shortest and typical distance from an atom of the first element to the nearest of the second, Å": {"C–C": [2.69, 3.25], "C–Ru": [2.06, 2.23], "C–Si": [1.74, 1.84], "Ru–Ru": [2.73, 2.87], "Ru–Si": [2.25, 2.42], "Si–Si": [2.45, 2.75]}}, "the first cell": {"vectors, Å": [[0.058, -11.693, 5.866], [2.98, -5.832, -11.674], [14.611, 2.829, 2.89]], "atoms, Å": [["C", 3.79, -8.62, -0.92], ["C", 3.11, -6.34, 0.86], ["C", 7.16, -13.47, -5.43], ["C", 4.48, -8.85, 1.67], ["C", 4.91, -5.69, -4.96], ["C", 4.87, -3.33, -6.37], ["C", 8.74, -10.97, -3.96], ["C", 9.55, -0.34, -2.16], ["C", 9.62, -2.86, -3.85], ["C", 13.32, -13.28, -2.95], ["C", 14.67, -9.65, 2.12], ["C", 13.87, -5.24, 5.77], ["C", 16.16, -5.85, -7.32], ["Si", 4.46, -10.33, -7.33], ["Si", 4.55, -16.04, -4.18], ["Si", 4.49, -13.21, -4.24], ["Si", 4.6, -13.29, -1.22], ["Si", 4.42, -10.29, -4.36], ["Si", 4.51, -10.34, -1.43], ["Si", 4.41, -10.58, 1.59], ["Si", 4.53, -10.21, 4.36], ["Si", 4.45, -7.5, -7.4], ["Si", 4.46, -7.41, -4.37], ["Si", 3.9, -6.76, -0.84], ["Si", 4.66, -7.13, 1.53], ["Si", 4.46, -7.47, 4.32], ["Si", 4.95, -5.12, -6.75], ["Si", 4.75, -3.91, -4.55], ["Si", 4.47, -4.37, -1.53], ["Si", 4.12, -4.59, 1.19], ["Si", 7.4, -10.24, -7.36], ["Si", 4.42, -13.11, 1.68], ["Si", 4.41, -1.41, -1.37], ["Si", 4.47, -1.43, 1.47], ["Si", 6.99, -15.24, -4.66], ["Si", 7.88, -12.65, -3.83], ["Si", 7.47, -13.19, -1.44], ["Si", 7.14, -10.19, -4.39], ["Si", 7.35, -10.28, -1.44], ["Si", 7.33, -10.21, 1.55], ["Si", 7.25, -10.12, 4.2], ["Si", 7.37, -7.33, -7.24], ["Si", 7.29, -7.25, -4.5], ["Si", 7.28, -7.35, -1.52], ["Si", 7.34, -7.35, 1.42], ["Si", 7.28, -7.37, 4.21], ["Si", 10.45, -13.25, -4.42], ["Si", 7.55, -4.48, -7.35], ["Si", 8.03, -3.9, -3.86], ["Si", 7.41, -4.43, -1.49], ["Si", 7.32, -4.41, 1.46], ["Si", 7.36, -4.4, 4.35], ["Si", 7.11, -13.44, 1.11], ["Si", 7.34, -1.46, -1.36], ["Si", 7.35, -1.5, 1.44], ["Si", 10.26, -7.35, -7.33], ["Si", 7.33, 1.37, 1.42], ["Si", 10.28, -13.13, -1.49], ["Si", 10.46, -10.41, -4.37], ["Si", 10.27, -10.4, -1.5], ["Si", 10.26, -10.22, 1.42], ["Si", 10.19, -10.28, 4.23], ["Si", 10.29, -7.44, -4.4], ["Si", 10.24, -7.45, -1.5], ["Si", 10.28, -7.39, 1.4], ["Si", 10.39, -7.37, 4.32], ["Si", 13.37, -13.3, -4.73], ["Si", 10.33, -4.46, -7.34], ["Si", 10.38, -4.57, -4.41], ["Si", 10.23, -4.51, -1.49], ["Si", 10.27, -4.51, 1.43], ["Si", 10.28, -4.47, 4.33], ["Si", 9.63, -12.72, 1.99], ["Si", 10.36, -1.76, -1.33], ["Si", 10.27, -1.54, 1.45], ["Si", 13.24, -7.43, -7.32], ["Si", 10.32, 1.44, 1.43], ["Si", 13.33, -13.3, -1.16], ["Si", 13.29, -10.34, -4.44], ["Si", 13.24, -10.35, -1.4], ["Si", 13.06, -10.36, 1.47], ["Si", 13.19, -10.38, 4.42], ["Si", 13.23, -7.44, -4.4], ["Si", 13.23, -7.46, -1.51], ["Si", 13.18, -7.36, 1.37], ["Si", 14.29, -8.29, 3.41], ["Si", 13.19, -7.52, 7.25], ["Si", 13.26, -4.42, -7.33], ["Si", 13.23, -4.51, -4.42], ["Si", 13.19, -4.51, -1.52], ["Si", 13.2, -4.56, 1.37], ["Si", 13.23, -4.63, 4.13], ["Si", 16.26, -10.42, -4.26], ["Si", 13.11, -1.54, -4.35], ["Si", 13.17, -1.57, -1.5], ["Si", 13.26, -1.5, 1.46], ["Si", 13.22, -1.84, 4.29], ["Si", 13.21, 1.44, 1.48], ["Si", 16.04, -4.05, -7.62], ["Si", 16.22, -13.2, -1.39], ["Si", 16.18, -10.34, -1.37], ["Si", 1.7, -13.04, -1.37], ["Si", 1.59, -13.1, 1.51], ["Si", 16.15, -7.47, -4.39], ["Si", 16.15, -7.46, -1.38], ["Si", 2.3, -9.71, -0.52], ["Si", 15.11, -6.57, 5.2], ["Si", 1.71, -10.04, 4.68], ["Si", 16.16, -4.47, -4.38], ["Si", 16.12, -4.55, -1.5], ["Si", 1.38, -7.32, -1.65], ["Si", 1.55, -7.25, 1.31], ["Si", 4.5, -13.29, -7.17], ["Si", 16.15, -1.59, -4.37], ["Si", 1.48, -4.38, -4.32], ["Si", 1.49, -4.36, -1.33], ["Si", 1.38, -4.32, 1.31], ["Si", 1.35, -1.53, -1.38], ["Si", 4.45, -7.28, -10.26], ["Ru", 0.07, -5.91, 2.88], ["Ru", 0.19, -11.6, 5.82], ["Ru", 3.08, -14.59, -5.62], ["Ru", 2.96, -14.59, -2.78], ["Ru", 2.97, -11.7, -5.84], ["Ru", 3.01, -11.7, -2.91], ["Ru", 3.21, -11.86, 0.04], ["Ru", 2.97, -11.76, 3.12], ["Ru", 3.01, -8.84, -8.76], ["Ru", 3.01, -8.8, -5.88], ["Ru", 2.99, -8.76, -3.01], ["Ru", 2.84, -8.84, 3.01], ["Ru", 3.02, -5.88, -8.75], ["Ru", 2.79, -5.88, -5.76], ["Ru", 2.88, -5.87, -2.78], ["Ru", 3.0, -5.97, 3.08], ["Ru", 2.8, -2.98, -5.77], ["Ru", 3.02, -2.97, -2.87], ["Ru", 2.95, -2.79, 0.0], ["Ru", 3.06, 0.22, 0.14], ["Ru", 5.92, -14.78, -2.55], ["Ru", 5.86, -11.75, -5.75], ["Ru", 5.86, -11.84, -2.77], ["Ru", 6.03, -11.65, 0.09], ["Ru", 5.93, -11.74, 3.04], ["Ru", 5.93, -8.9, -8.82], ["Ru", 5.92, -8.83, -5.9], ["Ru", 5.91, -8.84, -2.98], ["Ru", 5.89, -8.75, -0.07], ["Ru", 6.05, -8.77, 5.77], ["Ru", 5.93, -5.99, -8.65], ["Ru", 5.88, -5.89, -2.93], ["Ru", 5.99, -5.79, -0.08], ["Ru", 5.92, -5.84, 2.87], ["Ru", 6.05, -2.93, -2.9], ["Ru", 5.88, -2.91, -0.01], ["Ru", 5.88, -2.95, 2.9], ["Ru", 5.97, 0.0, 0.01], ["Ru", 8.9, -14.66, -2.98], ["Ru", 8.92, -11.67, -6.04], ["Ru", 8.87, -11.74, 0.02], ["Ru", 8.85, -8.77, -5.88], ["Ru", 8.82, -8.92, -2.93], ["Ru", 8.78, -8.83, -0.02], ["Ru", 8.79, -8.75, 2.87], ["Ru", 8.88, -8.9, 5.76], ["Ru", 8.91, -5.91, -8.73], ["Ru", 8.87, -5.88, -5.83], ["Ru", 8.81, -6.0, -2.93], ["Ru", 8.84, -5.93, -0.02], ["Ru", 8.82, -5.88, 2.91], ["Ru", 8.89, -2.95, -5.99], ["Ru", 8.81, -3.02, -0.01], ["Ru", 8.81, -2.98, 2.9], ["Ru", 8.9, -0.1, 0.0], ["Ru", 11.77, -14.71, -2.95], ["Ru", 11.81, -11.8, -5.87], ["Ru", 11.83, -11.77, -2.9], ["Ru", 11.8, -11.82, -0.01], ["Ru", 11.77, -11.82, 2.94], ["Ru", 11.77, -8.88, -5.85], ["Ru", 11.76, -8.91, -2.95], ["Ru", 11.71, -8.9, -0.05], ["Ru", 11.71, -8.85, 2.89], ["Ru", 11.78, -8.97, 5.81], ["Ru", 11.81, -5.9, -8.78], ["Ru", 11.8, -5.98, -5.88], ["Ru", 11.75, -5.99, -2.97], ["Ru", 11.73, -5.98, -0.08], ["Ru", 11.71, -5.91, 2.82], ["Ru", 11.71, -5.87, 5.81], ["Ru", 11.82, -3.08, -5.89], ["Ru", 11.68, -3.06, -2.94], ["Ru", 11.74, -3.09, 0.01], ["Ru", 11.69, -3.02, 2.88], ["Ru", 11.8, -0.16, 0.02], ["Ru", 11.68, -0.05, 2.89], ["Ru", 14.77, -11.76, -2.9], ["Ru", 14.71, -11.85, 0.04], ["Ru", 14.63, -11.8, 2.95], ["Ru", 14.69, -8.82, -5.88], ["Ru", 14.69, -8.89, -2.97], ["Ru", 14.62, -8.94, -0.08], ["Ru", 14.68, -8.9, 5.77], ["Ru", 14.67, -5.94, -5.85], ["Ru", 14.68, -5.97, -3.01], ["Ru", 14.62, -5.95, -0.15], ["Ru", 14.78, -5.96, 2.74], ["Ru", 14.76, -3.06, -5.87], ["Ru", 14.56, -3.02, -2.98], ["Ru", 14.6, -3.02, -0.09], ["Ru", 14.58, -3.06, 2.8], ["Ru", 14.69, -0.12, 0.03]]}, "notes_on_the_results": {"doubts": ["In the relaxation up to 11% of a cell's atoms on sites moved by over 0.6 Å, so the lattice has partly rebuilt itself, and the name says only how it began."]}, "run_times": ["relaxations with the learned potential PET-MAD, and not DFT, 4 runs (212 atoms): 35 to 163 s each on 4 vCPUs (AMD EPYC).", "PBEsol relaxation, in VASP, 11 runs (212 atoms): 595 to 6,292 s each on 32 vCPUs (AMD EPYC, Intel Xeon).", "r²SCAN single point with optical matrix elements, in VASP, 6 runs (212 atoms): 1,211 to 2,769 s each on 32 vCPUs (AMD EPYC).", "PBEsol single point with optical matrix elements, in VASP, 6 runs (212 atoms): 935 to 2,498 s each on 32 vCPUs (AMD EPYC, Intel Xeon).", "LDA single point with optical matrix elements, in VASP, 6 runs (212 atoms): 882 to 1,664 s each on 32 vCPUs (AMD EPYC, Intel Xeon)."]}